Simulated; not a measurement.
{"formula": "RbBi(SCN)4", "space_group": "P2_12_12", "property": "phonon spectrum", "method": {"name": "harmonic phonons by finite displacements in r²SCAN", "program": "The DFT code for the forces and phonopy 4.13 for the interpolation, with our own scripts for the force constants and sums", "known_error": "In our tests of r²SCAN on insulators without moments, the highest optical frequency at Γ, without any longitudinal shift, was typically 1.3% from the measured one (91 crystals) and the entropy at 298 K 1.2% (62), with nine in ten within about 6 and 4%, but one soft polar mode was 30% too low."}, "notes": ["The force constants are from frozen waves at 8 distinct wavevectors, on a superlattice that is at least 13 Å across.", "The LO–TO splitting is from Born charges and ε∞ found by perturbation theory with r²SCAN.", "The optical frequencies at Γ are without the shift of the longitudinal modes.", "The sums over the modes are given whether or not the crystal survives to each temperature, and leave out anharmonicity and thermal expansion.", "An instability between the calculated wavevectors could be missed, as could a weak one to a uniform strain.", "The Debye temperature is that of a Debye spectrum with the same mean frequency, and can lie far from the usual one, which rests on the sound waves.", "The dispersion's lines are in the reciprocal axes of the conventional cell, and run from Γ up to the wave that doubles the primitive cell. A point with * is interpolated, which is least sure for the lowest branches, and can make a real mode imaginary. At ζ = 0 the longitudinal modes have their shift for that direction.", "Wavevectors q are in the reciprocal axes of the conventional cell.", "The vibrations are calculated without spin–orbit coupling, which can shift them with such heavy atoms.", "The remaining notes are on the crystal's structure and ground state.", "Without spin–orbit coupling, the gap in r²SCAN of a compound of Pb, Bi or Po can be far wider than the real one, as it is in PbTe and Bi₂Te₃.", "With spin–orbit coupling a gap in r²SCAN is usually too narrow, so it needn't be nearer the real one than the gap without."], "caution": "The crystal's structure or ground state is in some doubt; see the notes after the results.", "structure": {"cell": {"a": 7.886, "b": 11.153, "c": 6.583}, "sites": [["Rb", "2a", 0, 0, 0.1547], ["Bi", "2b", 0, 0.5, 0.5347], ["C", "4c", 0.0427, 0.3657, 0.9444], ["C", "4c", 0.196, 0.7562, 0.614], ["N", "4c", 0.1263, 0.4001, 0.8056], ["N", "4c", 0.2161, 0.6516, 0.598], ["S", "4c", 0.0744, 0.6796, 0.1275], ["S", "4c", 0.1645, 0.8987, 0.6387]], "relaxed_in": "r²SCAN", "starting_structure": "a measured one from the Crystallography Open Database"}, "values": {"has_imaginary_modes": false, "highest_frequency_cm-1": 2107, "optical_frequencies_at_gamma_cm-1": [30, 35, 42, 48, 50, 51, 60, 61, 62, 66, 68, 68, 73, 76, 77, 80, 89, 89, 93, 94, 102, 107, 108, 110, 115, 120, 122, 122, 127, 127, 128, 138, 142, 147, 153, 163, 167, 174, 182, 192, 195, 197, 207, 259, 260, 267, 282, 308, 312, 478, 480, 481, 483, 490, 491, 498, 499, 505, 505, 513, 516, 535, 537, 538, 538, 820, 821, 823, 823, 851, 852, 853, 853, 2007, 2008, 2015, 2016, 2048, 2051, 2062, 2106], "highest_longitudinal_frequency_at_gamma_cm-1": 2107, "frequencies_at_zone_boundary_cm-1": {"q = (0, 1/2, 0)": [20, 20, 26, 26, 43, 43, 47, 47, 50, 50, 63, 63, 67, 67, 73, 73, 79, 79, 86, 86, 88, 88, 100, 100, 108, 108, 118, 118, 122, 122, 126, 126, 129, 129, 140, 140, 149, 149, 164, 164, 189, 189, 192, 192, 207, 207, 258, 258, 282, 282, 309, 309, 480, 480, 481, 481, 491, 491, 498, 498, 509, 509, 512, 512, 536, 536, 538, 538, 821, 821, 822, 822, 851, 851, 853, 853, 2007, 2007, 2017, 2017, 2056, 2056, 2104, 2104], "q = (0, 0, 1/2)": [26, 31, 39, 41, 43, 48, 50, 53, 55, 59, 61, 63, 66, 67, 72, 73, 73, 81, 87, 87, 88, 92, 92, 101, 108, 108, 109, 115, 116, 117, 123, 125, 126, 128, 144, 145, 150, 152, 174, 177, 177, 181, 194, 199, 199, 211, 256, 257, 259, 264, 322, 331, 478, 480, 482, 484, 490, 491, 498, 498, 504, 505, 512, 516, 534, 536, 538, 539, 819, 820, 822, 823, 852, 852, 852, 853, 2001, 2008, 2017, 2049, 2051, 2057, 2067, 2098], "q = (1/2, 0, 0)": [27, 27, 33, 33, 41, 41, 49, 49, 52, 52, 59, 59, 65, 65, 75, 75, 80, 80, 86, 86, 94, 94, 103, 103, 109, 109, 116, 116, 119, 119, 124, 124, 133, 133, 140, 140, 149, 149, 164, 164, 182, 182, 193, 193, 211, 211, 260, 260, 275, 275, 309, 309, 479, 479, 482, 482, 491, 491, 498, 498, 505, 505, 515, 515, 536, 536, 539, 539, 820, 820, 823, 823, 852, 852, 853, 853, 2012, 2012, 2015, 2015, 2054, 2054, 2080, 2080], "q = (1/2, 1/2, 0)": [29, 29, 31, 31, 45, 45, 46, 46, 56, 56, 56, 56, 70, 70, 72, 72, 75, 75, 83, 83, 94, 94, 98, 98, 110, 110, 115, 115, 120, 120, 125, 125, 131, 131, 140, 140, 145, 145, 163, 163, 182, 182, 194, 194, 207, 207, 260, 260, 276, 276, 309, 309, 480, 480, 481, 481, 491, 491, 498, 498, 509, 509, 513, 513, 536, 536, 538, 538, 821, 821, 823, 823, 852, 852, 853, 853, 2012, 2012, 2015, 2015, 2060, 2060, 2079, 2079], "q = (0, 1/2, 1/2)": [38, 38, 41, 41, 49, 49, 52, 52, 55, 55, 57, 57, 69, 69, 72, 72, 74, 74, 88, 88, 91, 91, 103, 103, 105, 105, 112, 112, 119, 119, 123, 123, 127, 127, 145, 145, 150, 150, 169, 169, 182, 182, 199, 199, 206, 206, 255, 255, 262, 262, 326, 326, 481, 481, 481, 481, 491, 491, 498, 498, 508, 508, 512, 512, 535, 535, 538, 538, 821, 821, 822, 822, 852, 852, 853, 853, 2005, 2005, 2027, 2027, 2056, 2056, 2089, 2089], "q = (1/2, 0, 1/2)": [38, 38, 42, 42, 45, 45, 47, 47, 60, 60, 64, 64, 65, 65, 69, 69, 76, 76, 88, 88, 90, 90, 105, 105, 108, 108, 111, 111, 118, 118, 123, 123, 131, 131, 141, 141, 150, 150, 172, 172, 180, 180, 195, 195, 208, 208, 256, 256, 263, 263, 324, 324, 479, 479, 482, 482, 491, 491, 498, 498, 505, 505, 514, 514, 536, 536, 538, 538, 820, 820, 823, 823, 852, 852, 853, 853, 2007, 2007, 2030, 2030, 2054, 2054, 2080, 2080], "q = (1/2, 1/2, 1/2)": [39, 39, 41, 41, 46, 46, 50, 50, 56, 56, 64, 64, 67, 67, 68, 68, 74, 74, 86, 86, 95, 95, 96, 96, 104, 104, 115, 115, 119, 119, 124, 124, 128, 128, 145, 145, 146, 146, 172, 172, 183, 183, 196, 196, 207, 207, 255, 255, 263, 263, 323, 323, 480, 480, 481, 481, 491, 491, 498, 498, 508, 508, 513, 513, 536, 536, 537, 537, 820, 820, 822, 822, 852, 852, 853, 853, 2008, 2008, 2028, 2028, 2058, 2058, 2079, 2079]}, "dispersion_cm-1": {"(ζ, 0, 0)": {"ζ = 0": [0, 0, 0, 30, 35, 42, 48, 50, 51, 61, 61, 66, 68, 68, 73, 76, 76, 80, 88, 89, 89, 93, 102, 106, 107, 109, 110, 118, 120, 122, 122, 127, 128, 137, 139, 142, 147, 153, 163, 167, 174, 188, 192, 197, 207, 214, 259, 260, 267, 284, 308, 312, 478, 480, 481, 483, 490, 491, 498, 499, 505, 505, 513, 516, 535, 538, 538, 539, 820, 821, 823, 823, 851, 852, 853, 853, 2007, 2013, 2015, 2016, 2051, 2052, 2062, 2106], "ζ = 1/4*": [16, 19, 24, 31, 39, 41, 48, 49, 52, 58, 61, 61, 66, 69, 71, 76, 79, 82, 84, 89, 91, 94, 101, 105, 108, 109, 113, 118, 118, 121, 122, 126, 130, 136, 139, 141, 148, 151, 163, 166, 176, 187, 192, 196, 208, 213, 259, 260, 269, 281, 308, 311, 478, 479, 481, 482, 490, 491, 498, 499, 505, 505, 514, 516, 535, 537, 538, 539, 820, 821, 823, 823, 851, 852, 853, 853, 2008, 2014, 2015, 2015, 2052, 2054, 2066, 2097], "ζ = 1/2": [27, 27, 33, 33, 41, 41, 49, 49, 52, 52, 59, 59, 65, 65, 75, 75, 80, 80, 86, 86, 94, 94, 103, 103, 109, 109, 116, 116, 119, 119, 124, 124, 133, 133, 140, 140, 149, 149, 164, 164, 182, 182, 193, 193, 211, 211, 260, 260, 275, 275, 309, 309, 479, 479, 482, 482, 491, 491, 498, 498, 505, 505, 515, 515, 536, 536, 539, 539, 820, 820, 823, 823, 852, 852, 853, 853, 2012, 2012, 2015, 2015, 2054, 2054, 2080, 2080]}, "(0, ζ, 0)": {"ζ = 0": [0, 0, 0, 30, 35, 42, 48, 50, 51, 60, 62, 63, 66, 68, 68, 73, 76, 77, 80, 89, 92, 93, 94, 107, 109, 110, 115, 118, 120, 122, 124, 127, 127, 130, 138, 146, 147, 153, 163, 167, 182, 188, 192, 195, 197, 218, 259, 260, 282, 282, 308, 312, 478, 480, 481, 483, 490, 492, 498, 499, 505, 505, 513, 516, 536, 537, 538, 538, 820, 821, 823, 823, 851, 852, 853, 853, 2007, 2008, 2016, 2017, 2048, 2062, 2103, 2106], "ζ = 1/4*": [11, 14, 24, 29, 34, 43, 49, 50, 51, 56, 57, 66, 67, 67, 71, 75, 77, 78, 82, 86, 90, 95, 98, 100, 106, 113, 116, 118, 120, 122, 124, 127, 128, 130, 139, 143, 148, 151, 163, 166, 186, 188, 192, 193, 201, 214, 259, 259, 282, 282, 308, 311, 479, 480, 481, 482, 490, 492, 498, 498, 507, 507, 512, 514, 536, 537, 538, 538, 820, 822, 822, 823, 851, 852, 853, 853, 2007, 2008, 2016, 2017, 2050, 2060, 2103, 2105], "ζ = 1/2": [20, 20, 26, 26, 43, 43, 47, 47, 50, 50, 63, 63, 67, 67, 73, 73, 79, 79, 86, 86, 88, 88, 100, 100, 108, 108, 118, 118, 122, 122, 126, 126, 129, 129, 140, 140, 149, 149, 164, 164, 189, 189, 192, 192, 207, 207, 258, 258, 282, 282, 309, 309, 480, 480, 481, 481, 491, 491, 498, 498, 509, 509, 512, 512, 536, 536, 538, 538, 821, 821, 822, 822, 851, 851, 853, 853, 2007, 2007, 2017, 2017, 2056, 2056, 2104, 2104]}, "(0, 0, ζ)": {"ζ = 0": [0, 0, 0, 30, 35, 42, 48, 50, 51, 60, 61, 62, 66, 68, 68, 73, 77, 78, 89, 89, 93, 94, 98, 102, 109, 109, 110, 115, 122, 122, 123, 127, 128, 138, 142, 142, 147, 153, 167, 172, 174, 182, 192, 195, 204, 207, 260, 260, 267, 282, 312, 327, 478, 480, 481, 484, 490, 491, 498, 499, 505, 505, 513, 516, 535, 537, 538, 539, 820, 821, 823, 823, 851, 852, 853, 853, 2007, 2008, 2015, 2048, 2051, 2058, 2062, 2107], "ζ = 1/4*": [15, 22, 34, 37, 41, 43, 46, 52, 56, 56, 62, 64, 67, 68, 68, 74, 76, 79, 82, 89, 92, 94, 94, 100, 103, 108, 109, 113, 117, 121, 127, 128, 128, 138, 141, 145, 146, 152, 172, 175, 177, 180, 191, 195, 204, 209, 258, 259, 263, 274, 317, 329, 478, 480, 481, 484, 490, 491, 498, 499, 505, 505, 513, 516, 535, 537, 538, 539, 819, 821, 823, 823, 850, 851, 853, 855, 2005, 2012, 2012, 2049, 2051, 2058, 2065, 2102], "ζ = 1/2": [26, 31, 39, 41, 43, 48, 50, 53, 55, 59, 61, 63, 66, 67, 72, 73, 73, 81, 87, 87, 88, 92, 92, 101, 108, 108, 109, 115, 116, 117, 123, 125, 126, 128, 144, 145, 150, 152, 174, 177, 177, 181, 194, 199, 199, 211, 256, 257, 259, 264, 322, 331, 478, 480, 482, 484, 490, 491, 498, 498, 504, 505, 512, 516, 534, 536, 538, 539, 819, 820, 822, 823, 852, 852, 852, 853, 2001, 2008, 2017, 2049, 2051, 2057, 2067, 2098]}}, "density_of_states": {"bin_width_cm-1": 200, "percent_of_modes": [52, 10, 19, 0, 10, 0, 0, 0, 0, 0, 10]}, "mean_frequency_cm-1": 448, "mean_frequency_by_element_cm-1": {"Rb": 55, "Bi": 77, "C": 755, "N": 555, "S": 225}, "debye_temperature_of_the_mean_frequency_K": 859, "widest_gap_cm-1": 1146, "branch_groups": [{"branches": 38, "range_cm-1": [0, 153], "kinetic_energy_percent": {"S": 48, "Rb": 16, "Bi": 14, "N": 13}}, {"branches": 8, "range_cm-1": [163, 218], "kinetic_energy_percent": {"N": 63, "C": 16, "S": 15}}, {"branches": 4, "range_cm-1": [255, 284], "kinetic_energy_percent": {"N": 64, "C": 26}}, {"branches": 2, "range_cm-1": [308, 331], "kinetic_energy_percent": {"N": 60, "C": 30}}, {"branches": 12, "range_cm-1": [478, 516], "kinetic_energy_percent": {"C": 72, "N": 22}}, {"branches": 4, "range_cm-1": [534, 539], "kinetic_energy_percent": {"C": 63, "N": 33}}, {"branches": 4, "range_cm-1": [819, 823], "kinetic_energy_percent": {"S": 41, "N": 40, "C": 19}}, {"branches": 4, "range_cm-1": [850, 855], "kinetic_energy_percent": {"N": 42, "S": 40, "C": 18}}, {"branches": 8, "range_cm-1": [2001, 2107], "kinetic_energy_percent": {"C": 62, "N": 37}}], "zero_point_energy_meV_per_atom": 83.3, "vibrational_free_energy_meV_per_atom": {"50 K": 82, "100 K": 78, "200 K": 61, "298 K": 35, "600 K": -77, "1000 K": -278}, "vibrational_entropy_J_per_K_mol_atoms": {"50 K": 4.9, "100 K": 11.6, "200 K": 21.2, "298 K": 28.2, "600 K": 42.3, "1000 K": 53.8}, "isochoric_heat_capacity_J_per_K_mol_atoms": {"50 K": 7.3, "100 K": 11.8, "200 K": 16.1, "298 K": 18.5, "600 K": 21.6, "1000 K": 23.3}, "isochoric_specific_heat_at_298_K_J_per_g_K": 0.492, "mean_on_site_force_constant_N_per_m": {"Rb": 17, "Bi": 125, "C": 736, "N": 558, "S": 232}, "rms_displacement_along_one_axis_at_298_K_Å": {"Rb": 0.198, "Bi": 0.138, "C": 0.153, "N": 0.168, "S": 0.175}, "rms_displacement_along_one_axis_at_0_K_Å": {"Rb": 0.063, "Bi": 0.04, "C": 0.07, "N": 0.076, "S": 0.07}, "rms_displacement_by_axis_at_298_K_Å": {"Rb": {"a": 0.188, "b": 0.199, "c": 0.207}, "Bi": {"a": 0.139, "b": 0.125, "c": 0.148}, "C": {"a": 0.156, "b": 0.147, "c": 0.155}, "N": {"a": 0.165, "b": 0.16, "c": 0.179}, "S": {"a": 0.182, "b": 0.169, "c": 0.174}}}, "ground_state": {"method": "r²SCAN", "program": "dft", "energy_above_hull_meV_per_atom": 250, "magnetic_order": "none"}, "notes_on_the_results": {"notes": ["The zone's boundary is listed only where a wave doubles the cell. The softest mode there has 45% of its kinetic energy on Bi, 20% on S and 19% on Rb, and moves the atoms mostly along c.", "The remaining notes are on the crystal's structure and ground state.", "The crystal's relaxation moved far from the starting structure."]}, "run_times": {"this_property": ["r²SCAN single point (28 atoms, 32 k-points): 52 s on 4 vCPUs (Intel Xeon).", "r²SCAN single point, 192 runs: from 10 s (28 atoms, 32 k-points) to 2.1 min (56 atoms, 16 k-points) on 16 vCPUs, summing to 2.4 h.", "r²SCAN DFPT permittivity and Born charges with their ground state (28 atoms, 18 k-points, further k-points of its own for the field's response): 37 s on 16 vCPUs (Intel Xeon).", "phonopy, phonon spectrum and thermal properties from given force constants (28 atoms): 7 s on 4 vCPUs (AMD EPYC).", "phonopy, phonon density of states from given force constants (28 atoms): 3 s on 4 vCPUs (AMD EPYC).", "phonopy, phonon dispersion from given force constants (28 atoms): 3 s on 4 vCPUs (AMD EPYC).", "Together these used 38 vCPU-hours."]}}